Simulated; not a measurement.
{"formula": "Sm2H4S", "space_group": "R-3m", "property": "electric field gradients and quadrupole couplings", "method": {"name": "r²SCAN", "program": "our DFT code", "known_error": "In our tests on 74 crystals, 83 quadrupole couplings of various elements lay typically 10% from the measured ones, and within 25% four times in five, though small ones can be far off."}, "notes": ["The gradients are for atoms at rest. Vzz is the tensor's principal value of largest size. A coupling is the size of eQVzz/h, for the isotope's tabulated quadrupole moment Q (Stone, IAEA, INDC(NDS)-0833, 2021). A site's number counts its element's sites in the structure's order.", "Our tests had no ²H.", "Any hyperfine field from the 4f moments of Sm is left out.", "The remaining notes are on the crystal's structure and ground state.", "Sm is calculated as trivalent, with its 4f electrons held in the core, so their moment and levels are left out. Its PAW file is pslibrary's, regenerated with an added f projector that was set by agreement with VASP.", "Sm's empty 4f level may really lie below the conduction band, and narrow the gap.", "The gap in r²SCAN is typically 20 to 30% too narrow, by our tests."], "structure": {"cell": {"a": 3.825, "c": 21.312}, "sites": [["Sm", "6c", 0, 0, 0.2445], ["H", "6c", 0, 0, 0.137], ["H", "6c", 0, 0, 0.432], ["S", "3a", 0, 0, 0]], "relaxed_in": "r²SCAN", "starting_structure": "a guess, made by putting other elements into another crystal's structure, and relaxing or resizing it with learned potentials"}, "values": {"sites": {"Sm": {"Vzz_1e21_V_per_m2": null}, "H1": {"Vzz_1e21_V_per_m2": 0.188, "asymmetry": 0.0, "isotope": "2H", "quadrupole_coupling_size_MHz": 0.013, "highest_NQR_line_MHz": 0.01}, "H2": {"Vzz_1e21_V_per_m2": -0.5, "asymmetry": 0.0, "isotope": "2H", "quadrupole_coupling_size_MHz": 0.035, "highest_NQR_line_MHz": 0.026}, "S": {"Vzz_1e21_V_per_m2": 0.39, "asymmetry": 0.0, "Vzz_axis": "along c (towards a neighbouring H)", "isotope": "33S", "quadrupole_coupling_size_MHz": 0.651, "highest_NQR_line_MHz": 0.326}}}, "ground_state": {"method": "r²SCAN", "program": "our DFT code", "energy_above_hull_meV_per_atom": 0, "magnetic_order_without_4f_moments": "none"}, "notes_on_the_results": {"notes": ["In 10²¹ V/m², Vzz comes out as +7.08 (asymmetry 0.00) at Sm. That isn't given as a value, since the 4f electrons are frozen as a round shell, which leaves out their own gradient.", "By Löwdin's projections, S's p orbital along the axis of Vzz holds 1.56 electrons, and the two across it 1.60 each on average. These counts move charge from anions to cations, so they compare only between sites with like neighbours, and to about 0.03 electron. In our tests an imbalance of under 0.2 electron followed the gradient poorly."]}, "run_times": {"this_property": ["Our DFT code, r²SCAN single point with electric field gradients (7 atoms, 500 k-points): 5 s on 4 vCPUs (Intel Xeon).", "Our DFT code, r²SCAN single point (7 atoms, 500 k-points): 6 s on 4 vCPUs (Intel Xeon).", "Together these used 44 vCPU-seconds."]}}